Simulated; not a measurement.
{"formula": "Sr2LuNbO6", "space_group": "P2_1/c", "property": "Seebeck coefficient against doping and temperature", "of": {"carriers": "electrons"}, "method": {"name": "Boltzmann equation at a constant relaxation time, on r²SCAN's bands with spin–orbit coupling", "program": "The DFT code and BoltzTraP2 26.3.1", "known_error": "In our only tests with gaps over 1 eV in r²SCAN, on three oxides and TiCoSb, whose gaps reach 2.2 eV, it fell short of all 14 measured coefficients, typically by a third. Our checks add no k-points between the lines that a note describes, so a value can occasionally be off by several times what they show, above all where many bands cross near an edge, as in a supercell."}, "notes": ["Each mass is that of one parabolic band with as many electrons and the same conductivity or Seebeck coefficient.", "The values without an axis are for grains of all orientations side by side. In so low a symmetry the axes are the conductivity's principal ones, which are found anew at each doping and temperature.", "While one sign of carrier conducts, the coefficient depends on how the relaxation time changes with energy, and not on its length. The second set of values has scattering in proportion to the density of states, which in doped crystals missed measurements by more, nearly always falling short, and sometimes had the wrong sign.", "Doping only moves the Fermi level in the static crystal's bands, which is crude at 10²¹ per cm³. Phonon drag and polarons are left out, and whether the crystal can be so doped or so heated isn't calculated.", "The remaining notes are on the crystal's structure and ground state.", "In a wide-gap oxide of Ti, V, Nb, Ta, Mo or W, the gap in r²SCAN is typically 0 to 15% below the measured edge of absorption, by our tests."], "caution": "Some of these results are doubtful; see the notes after them.", "values": {"net_doping_per_cm3": [1e+18, 1e+19, 1e+20, 1e+21], "seebeck_coefficient_microvolt_per_K": {"300 K": [-540, -348, -206, -102], "600 K": [-716, -518, -328, -157], "900 K": [-775, -577, -381, -192]}, "seebeck_coefficient_with_scattering_by_density_of_states_microvolt_per_K": {"300 K": [-428, -234, -71, -63], "600 K": [-570, -374, -192, -96], "900 K": [-664, -466, -276, -130]}, "seebeck_coefficient_by_axis_microvolt_per_K": {"best conducting": {"300 K": [-536, -344, -202, -100], "600 K": [-715, -518, -329, -159], "900 K": [-777, -579, -382, -194]}, "second": {"300 K": [-535, -345, -214, -104], "600 K": [-718, -521, -330, -155], "900 K": [-774, -576, -379, -189]}, "third": {"300 K": [-548, -357, -201, -103], "600 K": [-713, -516, -327, -158], "900 K": [-775, -577, -380, -192]}}, "conductivity_over_relaxation_time_1e18_per_ohm_m_s": {"300 K": [0.026, 0.26, 2.4, 23], "600 K": [0.023, 0.23, 2.3, 22], "900 K": [0.022, 0.22, 2.1, 21]}, "conductivity_over_relaxation_time_by_axis_1e18_per_ohm_m_s": {"best conducting": {"300 K": [0.029, 0.28, 2.6, 24], "600 K": [0.025, 0.25, 2.4, 23], "900 K": [0.023, 0.23, 2.3, 22]}, "second": {"300 K": [0.026, 0.25, 2.4, 24], "600 K": [0.024, 0.24, 2.3, 23], "900 K": [0.022, 0.22, 2.2, 21]}, "third": {"300 K": [0.025, 0.25, 2.3, 21], "600 K": [0.022, 0.22, 2.1, 20], "900 K": [0.02, 0.2, 2.0, 19]}}, "fermi_level_above_the_conduction_band_bottom_eV": {"300 K": [-0.08, -0.02, 0.05, 0.16], "600 K": [-0.26, -0.14, -0.01, 0.14], "900 K": [-0.46, -0.28, -0.1, 0.11]}, "conductivity_mass_in_electron_masses": {"300 K": [1.1, 1.1, 1.2, 1.2], "600 K": [1.2, 1.2, 1.2, 1.3], "900 K": [1.3, 1.3, 1.3, 1.4]}, "seebeck_mass_in_electron_masses": {"300 K": [1.4, 1.5, 2.2, 3.7], "600 K": [2.8, 2.8, 3.0, 3.3], "900 K": [3.0, 3.0, 3.0, 3.0]}, "highest_power_factor_over_relaxation_time_1e10_W_per_m_K2_s": {"300 K": 25, "600 K": 54, "900 K": 75}, "doping_at_that_power_factor_per_cm3": {"300 K": 8e+20, "600 K": 1e+21, "900 K": 1e+21}, "seebeck_coefficient_at_that_power_factor_microvolt_per_K": {"300 K": -119, "600 K": -157, "900 K": -192}, "gap_of_these_bands_eV": 3.44}, "structure": {"cell": {"a": 5.774, "b": 5.826, "c": 10.004, "beta": 125.1}, "sites": [["Sr", "4e", 0.2569, 0.0327, 0.7498], ["Lu", "2a", 0, 0, 0], ["Nb", "2d", 0.5, 0, 0.5], ["O", "4e", 0.1878, 0.0193, 0.2625], ["O", "4e", 0.2648, 0.7023, 0.0383], ["O", "4e", 0.3402, 0.2255, 0.0407]], "relaxed_in": "r²SCAN", "starting_structure": "a calculated one from the Materials Project"}, "ground_state": {"method": "r²SCAN", "program": "dft", "energy_above_hull_meV_per_atom": 0, "magnetic_order": "none"}, "notes_on_the_results": {"notes": ["The bands have a gap of 3.44 eV, against a gap of 3.63 eV without spin–orbit coupling.", "Within 0.3 eV of their bottom, the conduction bands have minima at Γ (one valley), at Γ (one valley, 0.09 eV higher), at the zone-boundary point k = (0.5, 0.5, −0.5) (one valley, 0.13 eV higher), at Γ (one valley, 0.19 eV higher) and further off at other points. Here k is in the reciprocal axes of the conventional cell. Valleys with a barrier of under 15 meV between them count as one. Where two bands cross, the interpolation can make the crossing look like a valley.", "The sums count the calculated bands' states within 1.2 eV of the band edges, with BoltzTraP2's limit on the Fermi function's argument (fd._FD_XMAX) set to 60. For the second set, our script finds the mean squared velocity at each energy in bins of 0.005 meV, on up to eight randomly shifted k-meshes.", "BoltzTraP2 interpolated the bands from 622 k-points that symmetry leaves distinct, and misses further points near the edges by about 1 meV. The crystal's lattice planes lie up to 8.2 Å apart, so each k-point near a band edge was put on a line of 12 across the zone, at right angles to those planes. As a check, the sums were repeated with lines of half as many, and with a Fourier series that is smoother from one line to the next, each time with other random shifts. That changes the given tables of Seebeck coefficients and conductivities by 1% or less, with a coefficient's size taken as at least 86 μV/K and at most 500.", "The highest power factor is sought among the dopings of 10¹⁷ to 10²¹ per cm³ that give the coefficient the carriers' own sign, and leave the Fermi level within 0.5 eV of the gap. At 600 and 900 K it is still rising at one of those limits.", "The remaining notes are on the crystal's structure and ground state.", "Learned potentials relaxed some other structures of this formula and put them higher, and DFT didn't calculate them, so one may still be lower."]}, "run_times": {"this_property": ["r²SCAN+SOC single point with band energies, 2 runs (20 atoms, 36 k-points): 22 s (bands at 48 k-points) and 65 s (bands at 183 k-points) on 16 vCPUs (AMD EPYC).", "r²SCAN+SOC single point with band energies, 3 runs (20 atoms, 36 k-points): from 60 s (bands at 141 k-points) to 4.1 min (bands at 142 k-points) on 16 vCPUs (Intel Xeon), summing to 8.6 min.", "BoltzTraP2, band interpolation and Boltzmann transport, 3 runs (20 atoms, 26 bands): from 39 s (316 irreducible k-points) to 40 s (622 irreducible k-points) on 4 vCPUs (AMD EPYC), summing to 2.0 min.", "BoltzTraP2, band interpolation and search for valleys (20 atoms, 26 bands, 203 irreducible k-points): 2 s on 4 vCPUs (AMD EPYC).", "Together these used 2.8 vCPU-hours."]}}